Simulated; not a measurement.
{"formula": "Ba3Ta5O15", "space_group": "P4/mbm", "property": "surface energy and work function", "of": {"face": "(1 1 0)", "termination": "half a plane of Ba, with O at 0.56 Å beneath it as cut"}, "method": {"name": "r²SCAN on a slab", "program": "dft", "known_error": "In our r²SCAN tests, work functions were 0.2 eV too low on average and up to 0.7 (37 faces of 16 crystals), and five elements' mean surface energies within 21% of measurement; compounds' are untested."}, "notes": ["The surface stress is rough: in our test on one face of a metal, it went from 0.8 to 1.9 N/m with the mesh and the thickness.", "The cut leaves half of one plane on each side, and a face that ends in a whole plane can have very different values.", "The cut breaks 28.1 Ba–O (2.80 to 3.23 Å) and 5.6 Ta–O (2.00 Å) bonds per nm², for the two new faces together.", "The slab is bare and stoichiometric. A learned potential (PET-OMat) chose its cut and starting positions, from which r²SCAN relaxed it. A reconstruction may have been missed, and no other thickness was tried.", "The values leave out spin–orbit coupling."], "caution": "The crystal's structure or ground state is in some doubt; see the notes after the results.", "structure": {"cell": {"a": 12.637, "c": 3.982}, "sites": [["Ba", "2a", 0, 0, 0], ["Ba", "4g", 0.1693, 0.6693, 0], ["Ta", "2c", 0, 0.5, 0.5], ["Ta", "8j", 0.0766, 0.2131, 0.5], ["O", "2d", 0, 0.5, 0], ["O", "4h", 0.2813, 0.7813, 0.5], ["O", "8i", 0.0779, 0.2084, 0], ["O", "8j", 0.0067, 0.6563, 0.5], ["O", "8j", 0.0683, 0.8595, 0.5]], "relaxed_in": "r²SCAN", "starting_structure": "a calculated one from the Materials Project", "slab": {"atoms": 92, "thickness_A": 17.9, "surface_cell": {"a": 3.98, "b": 17.87, "gamma": 90.0}}}, "values": {"surface_energy_J_per_m2": 1.29, "work_function_eV": 2.44, "tensile_surface_stress_averaged_over_directions_N_per_m": 2.2, "outer_atoms_move_out_from_slab_middle_A": {"Ba": 0.04}}, "ground_state": {"method": "r²SCAN", "program": "dft", "energy_above_hull_meV_per_atom": 0, "magnetic_order": "none"}, "notes_on_the_results": {"notes": ["Another cut of this face gives 1.18 J/m².", "The remaining notes are on the crystal's structure and ground state.", "The ground state's Fermi level lies about 0.5 eV above a gap of about 3.0 eV, with 2 electrons between them for every 46 atoms. A functional without exact exchange, or a high symmetry, can spread out a carrier that the real crystal traps."]}, "run_times": {"this_property": ["The learned potential PET-OMat, first guess at the structure, which DFT may not use (46 atoms): 12 s on 4 vCPUs (AMD EPYC).", "The learned potential PET-OMat, screening and relaxations of candidate slabs, 4 runs: from 2.3 min (at most 112 atoms, 1 face) to 8.2 min (at most 200 atoms, 5 faces) on 16 vCPUs (AMD EPYC), summing to 17 min.", "r²SCAN relaxation in a fixed cell, 5 runs (cell with vacuum): from 77 s (46 atoms, 30 k-points, 7 steps) to 7.3 min (138 atoms, 9 k-points, 9 steps) on 16 vCPUs (AMD EPYC), summing to 23 min.", "r²SCAN single point, 8 runs: from 69 s (46 atoms, 448 k-points) to 5.6 min (138 atoms, 25 k-points, cell with vacuum) on 16 vCPUs (AMD EPYC), summing to 23 min.", "Together these used 17 vCPU-hours.", "These runs were for 5 cuts of its faces together."]}}